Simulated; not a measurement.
{"material": "amorphous La₀.₆Ta₀.₄O₁.₉ on monolayer MoS₂", "family": "amorphous insulators on monolayer channels", "design": {"channel": "MoS2", "host": "La", "guest": "Ta", "share": 0.4, "nitrogen": 0}, "what": "one periodic stack of amorphous La₀.₆Ta₀.₄O₁.₉ and monolayer MoS₂, with two interfaces", "formula": "La22Mo12Ta14H8O72S24", "method": "A stack is periodic, with one perfect trigonal prismatic sheet of 12 formula units between the two faces of a film of the insulator. The film was melted and quenched alone by the learned potential PET-MAD, with every mass set to 25 u, and four hydrogens on each face, which extra anions balance (two H₂O in an oxide). Restraints kept it within 21 Å, the anions apart, and each hydrogen on an anion near its face. That potential, with D3's dispersion, laid the sheet on the film and set the stack's height. Then r²SCAN+rVV10 relaxed its atoms for up to about eight steps at Γ, and r²SCAN at one other k-point lined up the sheet and the film's middle by the potentials at their atoms. The insulator's edges are medians over 6 cells of the glass alone, which PET-MAD quenched and r²SCAN relaxed. They are from PBE0 with 1/ε∞ of exact exchange, in one snapshot of PET-MAD's zero-point and 300 K vibrations. The sheet is cut from the 2H crystal, as r²SCAN+rVV10 relaxes that. Its edges are the free sheet's in HSE06, each moved as spin–orbit coupling moves r²SCAN's. The code is our DFT code, but for the crystal, the spin–orbit shifts and the glass's ε∞, which are VASP's.", "check_against_measurements": {"summary": "This method failed its check, against 20 barriers for holes by photoemission on MoS₂ and WS₂ of one or more layers. A change of insulator was 1.31 eV off (root mean square), where 0.5 was allowed and predicting no change gives 1.28. The values were 1.0 eV off, and the worst, one each of TiO₂ and ZnO, 2.5 eV. Three changes of channel on silica were 0.95 eV off, against 0.57. Six conduction edges by internal photoemission were from 0.4 eV too low to 1.4 eV too high. These figures are from before hydrogen was tethered to the anions in the melt. The channel's gap, which the barrier for electrons subtracts, is unchecked, as are the density, the permittivity and the bonds.", "properties": {}}, "caveats": ["The barriers rest on the dipoles of the film's faces, which the potential and the assumed amount of hydrogen set, and the standard errors leave that out. The potential feels no long-range field, and nothing keeps a film unpolarised. So a stack's barriers are for the film's middle, between faces whose own can differ by 2 eV. An insulator that is grown on a sheet may meet it quite differently, and its screening of the sheet's gap isn't included.", "A stack has a gap if r²SCAN gives it over 0.3 eV at its one k-point. The others are averaged in, and the mean is unsound if they are the majority.", "By our own rule, a cell is partly crystallised if its cations' strongest Bragg peak is over half a perfect crystal's. Glassy ones have 0.15 to 0.4 of it, and some lie between.", "The hybrid's gaps of these glasses can miss those of real films by about 2 eV either way. Silica's is 9.9 eV against a measured 8.9 (Afanas'ev and Stesmans, 2000).", "The quick quench leaves defects in some films, such as molecules of water, or silicon with under four anions."], "this_stack": {"electron_barrier_ev": 3.053, "hole_barrier_ev": 0.731, "r2scan_gap_at_one_k_point_ev": 1.892}, "mean_of_all_stacks": {"electron_barrier_ev": 3.2, "hole_barrier_ev": 0.585, "percent_with_a_gap": 100.0}, "partly_crystallised": false, "strongest_bragg_peak_of_the_cations": 0.203, "closest_pair_across_without_hydrogen": {"atoms": "S–O", "angstrom": 2.85}, "hydrogens_on_no_anion": 0, "oxygens_with_two_or_more_hydrogens": 1, "quench_ps": 15.0, "structure_from_learned_potential": {"lattice_angstrom": [[11.0, 0.0, 0.0], [-5.5, 9.526, 0.0], [0.0, 0.0, 23.706]], "sites_fractional": [["Mo", 0.1452, 0.6665, 0.0634], ["S", 0.8099, 0.3333, 1.0], ["S", 0.8135, 0.3346, 0.1303], ["Mo", 0.3105, 0.9983, 0.064], ["S", 0.9779, 0.6659, 0.9981], ["S", 0.9794, 0.6671, 0.1297], ["Mo", 0.1441, 0.1655, 0.0617], ["S", 0.8117, 0.8329, 0.9989], ["S", 0.8112, 0.8327, 0.1292], ["Mo", 0.3113, 0.4987, 0.0625], ["S", 0.9753, 0.1647, 0.9969], ["S", 0.9774, 0.1658, 0.127], ["Mo", 0.4783, 0.8332, 0.0644], ["S", 0.1443, 0.4998, 0.9972], ["S", 0.1439, 0.4979, 0.1274], ["Mo", 0.4782, 0.3332, 0.063], ["S", 0.1451, 0.9983, 0.9979], ["S", 0.1452, 0.0026, 0.1286], ["Mo", 0.6448, 0.6655, 0.0638], ["S", 0.3118, 0.3327, 0.9964], ["S", 0.3094, 0.331, 0.1273], ["Mo", 0.8099, 0.9986, 0.0637], ["S", 0.4794, 0.6684, 0.9979], ["S", 0.4772, 0.664, 0.1289], ["Mo", 0.6456, 0.1656, 0.0654], ["S", 0.3122, 0.833, 0.9984], ["S", 0.3107, 0.8323, 0.13], ["Mo", 0.8115, 0.5, 0.0647], ["S", 0.479, 0.165, 0.9991], ["S", 0.4766, 0.1669, 0.1293], ["Mo", 0.9787, 0.8335, 0.0639], ["S", 0.6468, 0.4998, 0.9983], ["S", 0.6434, 0.4989, 0.1296], ["Mo", 0.9771, 0.3324, 0.0627], ["S", 0.6448, 0.0006, 0.9992], ["S", 0.6447, 0.9981, 0.1304], ["O", 0.9451, 0.4101, 0.7213], ["Ta", 0.0387, 0.9997, 0.5605], ["Ta", 0.5981, 0.1473, 0.3092], ["La", 0.0068, 0.2017, 0.7198], ["Ta", 0.8508, 0.3977, 0.6489], ["Ta", 0.0149, 0.8557, 0.408], ["O", 0.2957, 0.7381, 0.3942], ["O", 0.4123, 0.3561, 0.6809], ["O", 0.7411, 0.6103, 0.4947], ["La", 0.9732, 0.6401, 0.5277], ["O", 0.6249, 0.899, 0.6403], ["O", 0.1363, 0.089, 0.7628], ["O", 0.8178, 0.8749, 0.8681], ["La", 0.3063, 0.3689, 0.8195], ["Ta", 0.3857, 0.5175, 0.6852], ["O", 0.9789, 0.2652, 0.8075], ["O", 0.7302, 0.3779, 0.2975], ["O", 0.3583, 0.1901, 0.8399], ["O", 0.0086, 0.3126, 0.3502], ["Ta", 0.4037, 0.5654, 0.2751], ["Ta", 0.6977, 0.8122, 0.7049], ["O", 0.1932, 0.9252, 0.3747], ["La", 0.6278, 0.8194, 0.3693], ["O", 0.5733, 0.1944, 0.3827], ["O", 0.3299, 0.2666, 0.3638], ["O", 0.7832, 0.4885, 0.8048], ["O", 0.5114, 0.3962, 0.443], ["Ta", 0.6391, 0.4072, 0.5131], ["O", 0.7003, 0.1069, 0.556], ["O", 0.1472, 0.0374, 0.6267], ["La", 0.3948, 0.1973, 0.6083], ["La", 0.014, 0.4064, 0.2582], ["O", 0.2061, 0.1463, 0.5251], ["O", 0.6518, 0.9012, 0.7606], ["O", 0.5557, 0.7448, 0.2764], ["O", 0.0869, 0.2341, 0.2499], ["O", 0.9506, 0.2555, 0.472], ["La", 0.167, 0.6251, 0.7478], ["La", 0.5352, 0.7489, 0.8421], ["O", 0.2948, 0.507, 0.3435], ["O", 0.393, 0.6994, 0.7029], ["La", 0.3341, 0.1275, 0.4411], ["O", 0.5476, 0.5567, 0.3494], ["O", 0.5044, 0.5209, 0.8756], ["O", 0.5996, 0.6421, 0.659], ["O", 0.9981, 0.4392, 0.596], ["O", 0.5478, 0.913, 0.4421], ["O", 0.8194, 0.1821, 0.6612], ["O", 0.0292, 0.5469, 0.8357], ["La", 0.2703, 0.1848, 0.2744], ["Ta", 0.9986, 0.1902, 0.4067], ["La", 0.0918, 0.5275, 0.4021], ["O", 0.1778, 0.6005, 0.4964], ["O", 0.1498, 0.7191, 0.6633], ["O", 0.9796, 0.6681, 0.4228], ["O", 0.8544, 0.5647, 0.6699], ["O", 0.8683, 0.9541, 0.6746], ["O", 0.9999, 0.1547, 0.5889], ["O", 0.8218, 0.9222, 0.5511], ["O", 0.0347, 0.8922, 0.4861], ["La", 0.5488, 0.1263, 0.8673], ["O", 0.7876, 0.2914, 0.8847], ["La", 0.1476, 0.3841, 0.5421], ["La", 0.3515, 0.7941, 0.616], ["O", 0.1532, 0.9242, 0.259], ["La", 0.0173, 0.8231, 0.6825], ["O", 0.8375, 0.7825, 0.3733], ["Ta", 0.3912, 0.4538, 0.403], ["Ta", 0.8684, 0.3584, 0.8162], ["O", 0.768, 0.4301, 0.5705], ["O", 0.486, 0.5482, 0.7636], ["Ta", 0.2257, 0.0098, 0.8059], ["O", 0.3841, 0.9917, 0.7837], ["O", 0.7679, 0.1763, 0.2635], ["La", 0.6506, 0.4741, 0.7287], ["O", 0.5337, 0.9594, 0.3218], ["Ta", 0.3685, 0.7797, 0.4713], ["O", 0.2028, 0.3557, 0.4393], ["O", 0.4092, 0.0145, 0.6449], ["O", 0.4156, 0.4187, 0.2431], ["O", 0.0965, 0.8046, 0.7731], ["O", 0.7745, 0.4009, 0.4555], ["Ta", 0.7889, 0.046, 0.6012], ["La", 0.2694, 0.8119, 0.3005], ["O", 0.2873, 0.5828, 0.8348], ["O", 0.0657, 0.0626, 0.4026], ["La", 0.9389, 0.6975, 0.8467], ["O", 0.9668, 0.8034, 0.5851], ["La", 0.5721, 0.0606, 0.713], ["O", 0.517, 0.2042, 0.5118], ["O", 0.2644, 0.5915, 0.2415], ["O", 0.7929, 0.7396, 0.7467], ["O", 0.6872, 0.2162, 0.7837], ["O", 0.5298, 0.9226, 0.8789], ["O", 0.3104, 0.8955, 0.5021], ["O", 0.3217, 0.5204, 0.6113], ["O", 0.0635, 0.5935, 0.3129], ["O", 0.5122, 0.4328, 0.5601], ["La", 0.7304, 0.5178, 0.3813], ["O", 0.4556, 0.624, 0.4456], ["La", 0.6076, 0.6781, 0.5515], ["O", 0.6497, 0.2915, 0.6682], ["O", 0.8102, 0.0585, 0.3939], ["O", 0.2141, 0.4174, 0.7273], ["O", 0.1296, 0.9229, 0.871], ["O", 0.4562, 0.7577, 0.5385], ["La", 0.6947, 0.1497, 0.4615], ["O", 0.4494, 0.1231, 0.2679], ["H", 0.0494, 0.1889, 0.214], ["H", 0.7068, 0.4055, 0.2623], ["H", 0.7633, 0.0897, 0.2523], ["H", 0.0921, 0.881, 0.2271], ["H", 0.8321, 0.8937, 0.9086], ["H", 0.205, 0.57, 0.8555], ["H", 0.8708, 0.9655, 0.85], ["H", 0.5135, 0.4926, 0.913]]}, "structure_after_r2scan": {"lattice_angstrom": [[11.0, 0.0, 0.0], [-5.5, 9.526, 0.0], [0.0, 0.0, 23.706]], "sites_fractional": [["Mo", 0.1292, 0.7193, 0.0623], ["S", 0.7939, 0.3878, 0.9987], ["S", 0.7972, 0.3862, 0.1307], ["Mo", 0.2959, 0.0515, 0.0632], ["S", 0.9602, 0.7176, 0.9972], ["S", 0.9647, 0.7207, 0.1295], ["Mo", 0.129, 0.2186, 0.0629], ["S", 0.7954, 0.8857, 0.9979], ["S", 0.7952, 0.8855, 0.1291], ["Mo", 0.2951, 0.5511, 0.0623], ["S", 0.9618, 0.219, 0.9967], ["S", 0.9614, 0.2197, 0.1279], ["Mo", 0.4621, 0.8848, 0.0627], ["S", 0.1281, 0.5518, 0.9962], ["S", 0.1289, 0.5526, 0.1278], ["Mo", 0.4614, 0.385, 0.0634], ["S", 0.1296, 0.052, 0.9971], ["S", 0.1296, 0.0523, 0.129], ["Mo", 0.6279, 0.7182, 0.0634], ["S", 0.2949, 0.3836, 0.9967], ["S", 0.2945, 0.3853, 0.1286], ["Mo", 0.7948, 0.0525, 0.0631], ["S", 0.4625, 0.7185, 0.9965], ["S", 0.4604, 0.7172, 0.1288], ["Mo", 0.6294, 0.2195, 0.0649], ["S", 0.2966, 0.886, 0.9965], ["S", 0.296, 0.8843, 0.1288], ["Mo", 0.7956, 0.5529, 0.0651], ["S", 0.4635, 0.2187, 0.9977], ["S", 0.461, 0.2187, 0.1298], ["Mo", 0.9629, 0.8859, 0.0632], ["S", 0.6306, 0.5519, 0.9987], ["S", 0.6265, 0.5516, 0.1302], ["Mo", 0.9613, 0.3862, 0.0624], ["S", 0.6291, 0.0543, 0.9982], ["S", 0.6278, 0.0502, 0.1297], ["O", 0.9507, 0.396, 0.7231], ["Ta", 0.0576, 0.9979, 0.5606], ["Ta", 0.5853, 0.1277, 0.3096], ["La", 0.0128, 0.1955, 0.7221], ["Ta", 0.8607, 0.383, 0.6482], ["Ta", 0.0212, 0.8468, 0.4043], ["O", 0.3023, 0.7154, 0.39], ["O", 0.4252, 0.347, 0.684], ["O", 0.756, 0.5964, 0.4983], ["La", 0.9888, 0.6198, 0.5282], ["O", 0.6369, 0.8836, 0.6445], ["O", 0.157, 0.1029, 0.7686], ["O", 0.8142, 0.8544, 0.8634], ["La", 0.3018, 0.3565, 0.8194], ["Ta", 0.3998, 0.5097, 0.6856], ["O", 0.0116, 0.2777, 0.8119], ["O", 0.6804, 0.3515, 0.2983], ["O", 0.3706, 0.188, 0.8454], ["O", 0.9966, 0.2892, 0.3502], ["Ta", 0.4046, 0.5189, 0.2756], ["Ta", 0.7151, 0.8029, 0.7078], ["O", 0.2007, 0.9129, 0.3708], ["La", 0.6266, 0.7989, 0.3639], ["O", 0.5659, 0.1553, 0.3857], ["O", 0.3467, 0.2429, 0.371], ["O", 0.7804, 0.4683, 0.8101], ["O", 0.5232, 0.3881, 0.4475], ["Ta", 0.6519, 0.3917, 0.5137], ["O", 0.7007, 0.0737, 0.556], ["O", 0.1586, 0.0337, 0.6292], ["La", 0.409, 0.1881, 0.6121], ["La", 0.0248, 0.3817, 0.2562], ["O", 0.2295, 0.1477, 0.5292], ["O", 0.6721, 0.8917, 0.7646], ["O", 0.5463, 0.7052, 0.271], ["O", 0.0616, 0.1807, 0.2502], ["O", 0.9567, 0.2342, 0.4719], ["La", 0.1728, 0.6092, 0.7445], ["La", 0.5286, 0.7358, 0.8426], ["O", 0.2864, 0.4642, 0.3419], ["O", 0.404, 0.6898, 0.7045], ["La", 0.3448, 0.1025, 0.4469], ["O", 0.5447, 0.5346, 0.3494], ["O", 0.4788, 0.5138, 0.8869], ["O", 0.6156, 0.6321, 0.6624], ["O", 0.0136, 0.4243, 0.5981], ["O", 0.5498, 0.8933, 0.438], ["O", 0.8288, 0.1712, 0.6601], ["O", 0.037, 0.5478, 0.834], ["La", 0.2366, 0.1318, 0.2899], ["Ta", 0.9996, 0.1684, 0.4037], ["La", 0.0942, 0.508, 0.4], ["O", 0.1818, 0.5784, 0.4942], ["O", 0.1609, 0.7042, 0.6594], ["O", 0.9922, 0.6631, 0.4227], ["O", 0.8678, 0.5536, 0.6688], ["O", 0.8836, 0.9465, 0.6771], ["O", 0.0098, 0.1442, 0.5882], ["O", 0.8359, 0.9027, 0.556], ["O", 0.0513, 0.9202, 0.4771], ["La", 0.5628, 0.1234, 0.868], ["O", 0.807, 0.2839, 0.8902], ["La", 0.1584, 0.3682, 0.5405], ["La", 0.3677, 0.7853, 0.6146], ["O", 0.1397, 0.8877, 0.2518], ["La", 0.0333, 0.812, 0.6782], ["O", 0.84, 0.7635, 0.3709], ["Ta", 0.3922, 0.4275, 0.4046], ["Ta", 0.8839, 0.3523, 0.8211], ["O", 0.784, 0.4096, 0.57], ["O", 0.4947, 0.5374, 0.7658], ["Ta", 0.2396, 0.0112, 0.808], ["O", 0.4051, 0.0007, 0.787], ["O", 0.762, 0.1737, 0.2639], ["La", 0.6615, 0.4623, 0.7286], ["O", 0.544, 0.9412, 0.3156], ["Ta", 0.3757, 0.7572, 0.4684], ["O", 0.2021, 0.3253, 0.4377], ["O", 0.4209, 0.001, 0.6478], ["O", 0.4121, 0.3647, 0.2485], ["O", 0.1203, 0.8133, 0.7696], ["O", 0.7829, 0.3843, 0.4534], ["Ta", 0.7992, 0.028, 0.6027], ["La", 0.2767, 0.7994, 0.3001], ["O", 0.2865, 0.5747, 0.8336], ["O", 0.0651, 0.0476, 0.3767], ["La", 0.945, 0.6981, 0.8373], ["O", 0.0065, 0.8038, 0.5779], ["La", 0.5856, 0.0489, 0.7149], ["O", 0.5303, 0.1879, 0.5145], ["O", 0.2626, 0.5269, 0.2342], ["O", 0.8136, 0.7293, 0.7489], ["O", 0.7113, 0.1998, 0.7876], ["O", 0.5405, 0.9169, 0.8836], ["O", 0.3107, 0.8705, 0.4987], ["O", 0.3456, 0.5137, 0.6099], ["O", 0.0715, 0.573, 0.3083], ["O", 0.5335, 0.4191, 0.5648], ["La", 0.7367, 0.5071, 0.3824], ["O", 0.4464, 0.5994, 0.4458], ["La", 0.6136, 0.659, 0.5538], ["O", 0.6591, 0.2791, 0.67], ["O", 0.8114, 0.0303, 0.3967], ["O", 0.2226, 0.4082, 0.7239], ["O", 0.1355, 0.9177, 0.8707], ["O", 0.4674, 0.7457, 0.5362], ["La", 0.7041, 0.1297, 0.4624], ["O", 0.4191, 0.075, 0.2736], ["H", 0.0216, 0.1267, 0.2164], ["H", 0.6288, 0.3737, 0.2707], ["H", 0.7648, 0.0883, 0.2578], ["H", 0.0406, 0.8262, 0.2459], ["H", 0.8394, 0.9042, 0.8992], ["H", 0.2002, 0.562, 0.8514], ["H", 0.8378, 0.9256, 0.8345], ["H", 0.5387, 0.4783, 0.8993]]}, "definitions": "The barrier for holes is the channel's valence edge less the insulator's, and that for electrons is the insulator's conduction edge less the channel's. By our own rule, the glass's valence edge passes over one filled level for every 20 anions, which in oxides usually puts it 0.2 to 0.7 eV under the highest, and with nitrogen can put it further. Its conduction edge passes over up to as many empty levels that are spread over fewer than ten atoms.", "run_times": ["r²SCAN and HSE06 on the channel in our DFT code, 2 runs (3 to 12 atoms): 8 to 30 s each on 16 vCPUs (AMD EPYC, Intel Xeon).", "melt, quench and vibrations of the glass with PET-MAD, 6 runs (93 atoms): 707 to 1,874 s each on 4 vCPUs (AMD EPYC, Intel Xeon).", "r²SCAN relaxation of the glass in our DFT code, 6 runs (93 atoms): 169 to 746 s each on 16 vCPUs (AMD EPYC, Intel Xeon).", "levels of the glass in our DFT code, once with HSE06 and twice with dielectric-dependent PBE0, 6 runs (93 atoms): 213 to 417 s each on 16 vCPUs (AMD EPYC, Intel Xeon).", "melt and quench of the film with PET-MAD, 16 runs (116 atoms): 1,809 to 2,712 s each on 4 vCPUs (AMD EPYC).", "relaxation of the sheet on the film with PET-MAD and D3, 16 runs (152 atoms): 348 to 884 s each on 4 vCPUs (AMD EPYC).", "r²SCAN+rVV10 relaxation of the stack in our DFT code, 16 runs (152 atoms): 69 to 183 s each on 16 vCPUs (AMD EPYC, Intel Xeon)."]}